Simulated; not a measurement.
{"formula": "BaHf(PO4)2", "space_group": "C2/m", "property": "point defect", "of": {"defect": "interstitial O"}, "method": {"name": "r²SCAN supercell at one k-point, searched from several starting structures in PBEsol, relaxed in VASP, given its energies by single points in our DFT code, corrected for its size, and set against HSE06's band edges", "program": "VASP 6.6.1 for the supercells' structures, with our DFT code for their energies, our DFT code for the band edges and the permittivity, and pydefect 0.10.1 for the correction", "known_error": "This sort of defect wasn't checked systematically, but donors' levels deeper than 0.1 eV were 0.4 eV from measured ones on average, and anion vacancies' 0.6 eV; formation energies were 0.5 eV off for Schottky and Frenkel pairs, nearly all in halides, and a like calculation of neutral oxygen vacancies was 0.8 eV off. All those tests but the oxygen vacancies' had VASP's energies for the supercells, and not our DFT code's. The cells weren't relaxed again in our DFT code, which would usually change the energies only slightly. A capture's relaxation and emission peak are more sensitive to that."}, "notes": ["Charges from +2 to −2 were calculated, in a supercell of 48 atoms whose images lie 9.5 Å apart. There, at one mean-value k-point, away from Γ, VASP relaxed 16 defect structures with PBEsol, and then, with r²SCAN, the best at each charge that the defect held. A relaxation stops, often at its first step in the second functional, once it is predicted to gain under 4 meV more in the first or 8 meV in the second, and that gain is counted. One that runs out of steps may have up to 50 meV left. The size correction (after Kumagai and Oba) uses a static permittivity of 8.1 to 17.8 by axis.", "The remaining notes are on the crystal's structure and ground state.", "The gap in r²SCAN is typically 20 to 30% too narrow, by our tests."], "caution": "Some of these results are doubtful; see the notes after them.", "structure": {"cell": {"a": 8.546, "b": 5.313, "c": 7.892, "beta": 93.46}, "sites": [["Ba", "2a", 0, 0, 0], ["Hf", "2c", 0, 0, 0.5], ["P", "4i", 0.3636, 0, 0.719], ["O", "4i", 0.2282, 0, 0.5828], ["O", "4i", 0.313, 0, 0.8991], ["O", "8j", 0.0349, 0.2637, 0.3111]], "relaxed_in": "r²SCAN", "starting_structure": "a calculated one from the Materials Project"}, "values": {"host_band_gap_eV": 6.82, "stable_charges": [2, 1, 0, -2], "further_charges_may_be_stable": true, "transition_levels": [{"charges": "+2/+1", "above_valence_band_eV": 0.16, "below_conduction_band_eV": 6.66}, {"charges": "+1/0", "above_valence_band_eV": 1.81, "below_conduction_band_eV": 5.01}, {"charges": "0/-2", "above_valence_band_eV": 3.41, "below_conduction_band_eV": 3.41}], "formation_energy_with_fermi_level_at_valence_band_top_eV": {"+2": 0.87, "+1": 1.03, "0": 2.84, "-1": 6.31, "-2": 9.66}, "formation_energy_with_fermi_level_in_mid_gap_eV": 2.84, "growth_for_these_energies": {"favours_the_defect": "most", "chemical_potentials_from_elements_at_0_K_eV": {"O": -1.1}, "in_equilibrium_with": ["O₂ gas at 1000 K and 1 bar"]}, "opposite_growth": {"chemical_potentials_from_elements_at_0_K_eV": {"O": -3.65}, "in_equilibrium_with": ["elemental P", "solid Ba₃(PO₄)₂ from the Materials Project", "solid HfO₂ from the Materials Project"], "adds_to_formation_energy_eV": 2.55}, "unpaired_electrons": {"+2": 0, "+1": 1, "0": 0, "-2": 0}, "capture_of_a_carrier": {"charge_before": -1, "captures": "electron", "zero_phonon_line_eV": 3.47, "relaxation_energy_eV": null, "mean_phonon_energy_meV": null, "huang_rhys_factor": null, "classical_barrier_to_nonradiative_capture_eV": null, "emission_peak_if_radiative_eV": null, "emission_width_at_300_K_eV": null}}, "ground_state": {"method": "r²SCAN", "program": "our DFT code", "energy_above_hull_meV_per_atom": 0, "magnetic_order": "none"}, "notes_on_the_results": {"notes": ["Aligned by the mean electrostatic potential, HSE06's valence-band top lies 0.81 eV below r²SCAN's, and its conduction-band bottom 0.43 eV above r²SCAN's, whose gap is 5.58 eV with the supercell's settings. These values leave out spin–orbit coupling, which narrows the ground state's gap by 0.02 eV. Unless it is said below, a deep level stays put while those edges move, so its depth changes by that edge's shift.", "The formation energies and levels are from single points in our DFT code with r²SCAN, at the same k-point, on the structures that VASP relaxed: the perfect cell's and the defect's at charges of +2, +1, 0, −1 and −2. The elements' energies are our DFT code's too, as the chemical potentials are. The structures, the spins, the orbitals that decide which states count and the relaxation that follows a capture are VASP's. So are r²SCAN's own gap and band edges above, and the energy by which the perfect crystal traps a carrier, which therefore compares only roughly with the energies here.", "The level (0/−2) takes more than one electron at once, but there the charge −1 lies 0.06 eV higher, so near that a negative U isn't shown.", "At a charge of −2, it has 1 P at 1.62 Å. At a charge of 0, it has 1 O at 1.52 Å. At a charge of +1, with one unpaired electron and 65% of the atoms' spin on one O, it has 1 O at 1.35 Å. At a charge of +2, it has 2 O at 1.45 to 1.57 Å.", "From its element at 0 K, whatever else that would form, it costs 1.10 eV less.", "At a charge of −1 the defect can capture an electron from the conduction-band bottom, which frees 3.47 eV. The energy that the atoms then give to phonons is too sensitive to the small forces that were left on the initial structure, so it isn't given, and nor is what follows from it. Any error in HSE06's gap passes into these energies. This capture is at the level (−1/−2), 3.35 eV above the valence-band top and 3.47 eV below the conduction-band bottom. That isn't among the levels above, since the state at a charge of −1 misses being stable by 0.06 eV where it comes nearest. In that state, with one unpaired electron and 94% of the atoms' spin on two O, it has 1 P at 1.69 Å and 1 O at 2.04 Å. The electron is taken from its band's edge, though by this method it first traps itself in this crystal, by 0.84 eV, which would lower the zero-phonon line by as much.", "That near the valence-band top, and at so high a charge, (+2/+1) may not lie in the gap at all, given the error of the correction for the cell's size.", "O₂ is taken as no richer than at 1000 K and 1 bar, and all else is at 0 K. With the Fermi level less than 1.99 eV below the conduction-band bottom its energy is below zero, so it would form until it had pushed the Fermi level back.", "The level (+2/+1) lies inside r²SCAN's own valence band, and would leave the gap if it moved with that edge to HSE06's. By this method, the last hole at a charge of +2 is bound hardly more deeply, if at all, than one that traps itself in the perfect crystal, which gains 1.20 eV with its self-interaction avoided. So it may belong or pass to the host, and that charge may not be stable. Each charge's spin was chosen at a k-point that splits degenerate levels, and in PBEsol unless another came close there, so a higher one may be the true one. Only its likeliest places were calculated, so a lower one may have been missed. Only the nearest neighbours are listed, so longer bonds may be left out. HSE06 often makes so wide a gap too narrow, by a few tenths of an eV or, in the widest, by over 2 eV, so levels may lie further from one edge or both than is given, and one just inside the true gap may be missed. The edges' error also passes into the formation energies of charged states, and of those with a shallow or localised carrier."]}, "run_times": {"this_property": ["Our DFT code, r²SCAN single point (12 atoms, 48 k-points): 9 s on 4 vCPUs (AMD EPYC).", "Our DFT code, HSE06 single point with band energies (12 atoms, 30 k-points, bands at 3 k-points): 56 s on 16 vCPUs (AMD EPYC).", "Our DFT code, r²SCAN single point with band energies (12 atoms, 108 k-points, bands at 4 k-points): 10 s on 4 vCPUs (AMD EPYC).", "Our DFT code, r²SCAN DFPT Γ-point phonons, permittivity and Born charges with their ground state (12 atoms, 48 k-points, further k-points of its own for the field's response): 26 s on 16 vCPUs (AMD EPYC).", "pydefect, finite-size charge corrections, 19 runs: 2 to 4 s each on 4 vCPUs (AMD EPYC), summing to 43 s.", "Our DFT code, r²SCAN single point, 6 runs (1 k-point): from 10 s (48 atoms) to 55 s (49 atoms, spin-polarised, charged cell) on 4 vCPUs (Intel Xeon), summing to 3.3 min.", "Its runs, timed or not, include those on the perfect crystal, and any on an element, but not those behind its hull of competing phases."]}}